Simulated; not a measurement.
{"formula": "SrPdSbO6", "space_group": "P312", "property": "magnetic ordering temperature, exchange couplings and magnons", "method": {"name": "r²SCAN linear response, with a classical Monte Carlo", "program": "The DFT code and UppASD 6.0.2"}, "notes": ["These values belong to the calculated collinear order, which may well not be the real one, and another order would have others.", "The spins are turned slightly, with all the electrons free to relax, and the energy is mapped on E = −Σ J e·e over pairs of unit vectors, so a positive J favours parallel spins.", "The Curie–Weiss temperature is much rougher than an ordering temperature, and can have the wrong sign where couplings compete.", "A coupling's neighbours are the number of such pairs that an atom of its first site has, on average.", "The values leave out spin–orbit coupling.", "The remaining notes are on the crystal's structure and ground state.", "Without a U, r²SCAN can turn an insulating oxide or halide with moments into a metal.", "r²SCAN can give a metal moments that are too large, or that the real one lacks, and can choose the wrong order."], "caution": "Some of these results are doubtful; see the notes after them.", "values": {"curie_temperature_K": 119, "mean_field_temperature_K": 160, "curie_weiss_temperature_K": 160, "model_keeps_the_order": true, "magnon_bandwidth_meV": 128, "spin_wave_stiffness_meV_Å2": 388, "exchange_stiffness_pJ_per_m": 1.2, "mean_spins_with_what_they_induce_μB": {"Pd": 1.0}, "chief_couplings": [{"pair": "Pd–Pd", "distance_Å": 5.23, "neighbours": 6, "J_meV": 5.87}, {"pair": "Pd–Pd", "distance_Å": 5.42, "neighbours": 2, "J_meV": 1.25}, {"pair": "Pd–Pd", "distance_Å": 7.53, "neighbours": 6, "J_meV": 0.7}, {"pair": "Pd–Pd", "distance_Å": 7.53, "neighbours": 6, "J_meV": 0.24}, {"pair": "Pd–Pd", "distance_Å": 9.06, "neighbours": 6, "J_meV": -0.38}]}, "structure": {"cell": {"a": 5.23, "c": 5.416}, "sites": [["Sr", "1a", 0, 0, 0], ["Pd", "1d", "1/3", "2/3", 0.5], ["Sb", "1f", "2/3", "1/3", 0.5], ["O", "6l", 0.0021, 0.3729, 0.7029]], "relaxed_in": "r²SCAN", "starting_structure": "a calculated one from the Alexandria database"}, "ground_state": {"method": "r²SCAN", "program": "dft", "energy_above_hull_meV_per_atom": 94, "magnetic_order": "ferromagnetic"}, "notes_on_the_results": {"notes": ["No d or f shell in it has a moment of over 0.25 μB, so the model takes the atoms with the largest moments for its spins. Such moments needn't act as rigid spins, so its temperatures may be far off.", "An oxide or a halide without a gap is often a false metal, whose couplings can be far from the real crystal's.", "In this calculation it is a metal. The moment on O (0.12 μB) counts as induced, and not as a spin. Induced moments are by Hirshfeld's partitioning.", "All of one atom's couplings add up to: Pd +41.3 meV. The model fades them out between 12 and 24 Å, and each sum is of the faded ones, though the chief couplings are given whole.", "In the model this order is stable against every small turn, so no spiral, canting or other order lies lower.", "Moments this small change their size as they turn, which the model leaves out, so the temperatures may be wrong by a factor of two or more.", "The magnons are from linear spin-wave theory without anisotropy. Their stiffness is the geometric mean of three principal values that run from 250 to 480 meV Å². The higher magnons would be broadened by the electrons' spin flips. The model holds these small moments at a fixed size, so its magnons may be far off.", "The response is on a k-mesh of 900 points, with a smearing of 0.1 eV.", "A metal's distant couplings converge slowly. In our test on 142 metals of up to 16 atoms, by the force theorem, a k-mesh 1.5 times as fine, with the couplings faded out by 36 Å, changed the mean-field temperature by a median 1%. It changed those stiffnesses and magnon speeds that we would give as values by a median 3%, and one in ten by over 14%, and it reversed the order's stability against small turns in 9 of the metals.", "The remaining notes are on the crystal's structure and ground state.", "The Pd ions lie on a symmetry axis and, by a rough count from the net moment, may have their d level partly filled. Uniform strains that split it led to no clearly lower state, but no run started from a Jahn–Teller distortion that alternates from ion to ion. So r²SCAN could have missed a gap that needs such a distortion, or an order of the orbitals or charges."]}, "run_times": {"this_property": ["r²SCAN single point (9 atoms, 5×5×5 k-mesh, spin-polarised, light settings): 10 s on 4 vCPUs (AMD EPYC).", "r²SCAN single point with exchange couplings (9 atoms, 900 k-points, spin-polarised): 7.8 min on 4 vCPUs (Intel Xeon).", "UppASD, classical Heisenberg Monte Carlo temperature scan with the model's ground state and spin waves (1 spin and 226 couplings per cell, supercells of some thousands of spins): 4.2 min on 2 vCPUs (AMD EPYC).", "Together these used 40 vCPU-minutes."]}}